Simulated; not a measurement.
{"formula": "Ag2Al2SeS3", "space_group": "C2", "property": "point defect", "of": {"defect": "Se on Al's site"}, "method": {"name": "HSE06 supercell at one k-point, with the atoms held where r²SCAN left them after a search in PBEsol, and corrected for its size", "program": "VASP 6.6.1, with our DFT code for the band gap and the permittivities, and pydefect 0.10.1 for the correction", "known_error": "This sort of defect wasn't checked systematically, but donors' levels deeper than 0.1 eV were 0.3 eV from measured ones on average, and anion vacancies' 0.5 eV."}, "notes": ["Charges from +3 to −3 were calculated, in a supercell of 48 atoms whose images lie 10.5 Å apart. There, at one mean-value k-point, away from Γ, VASP relaxed 28 defect structures with PBEsol, and then, with r²SCAN, the best at each charge that the defect held. A relaxation stops, often at its first step in the second functional, once it is predicted to gain under 4 meV more in the first or 8 meV in the second, and that gain is counted. One that runs out of steps may have up to 50 meV left. The size correction (after Kumagai and Oba) uses a static permittivity of 7.7 to 8.0 by axis.", "Only the nearest neighbours are listed, so longer bonds may be left out.", "The remaining notes are on the crystal's structure and ground state.", "r²SCAN puts Cu's and Ag's filled d levels too high, so such a compound's gap is typically 0.6 to 1.1 eV too narrow, and can close."], "caution": "Some of these results are doubtful; see the notes after them.", "structure": {"cell": {"a": 11.923, "b": 5.751, "c": 5.847, "beta": 118.53}, "sites": [["Ag", "4c", 0.1339, 0, 0.871], ["Al", "4c", 0.127, 0.5177, 0.3822], ["Se", "2a", 0, 0.2957, 0], ["S", "2b", 0, 0.7198, 0.5], ["S", "4c", 0.2508, 0.267, 0.7026]], "relaxed_in": "r²SCAN", "starting_structure": "a calculated one from the Open Quantum Materials Database"}, "values": {"host_band_gap_eV": 2.91, "stable_charges": [1, 0, -1, -3], "further_charges_may_be_stable": true, "transition_levels": [{"charges": "+1/0", "above_valence_band_eV": 0.89, "below_conduction_band_eV": 2.03}, {"charges": "0/-1", "above_valence_band_eV": 1.26, "below_conduction_band_eV": 1.65}, {"charges": "-1/-3", "above_valence_band_eV": 2.67, "below_conduction_band_eV": 0.24}]}, "ground_state": {"method": "r²SCAN", "program": "our DFT code", "energy_above_hull_meV_per_atom": 3, "magnetic_order": "none"}, "notes_on_the_results": {"notes": ["VASP then ran HSE06 on seven of the defect's structures and on the perfect cell, with the atoms held. Those are the states that were stable in r²SCAN or might become so, and the hybrid hasn't tested any other charge. The valence-band top is the perfect cell's highest level, moved by r²SCAN's step from its k-point to the true top, and the gap of 2.9 eV is HSE06's by our DFT code.", "As the Fermi level rises through the gap, the defect's charge goes from +1 to 0, then −1, then −3. (+1/0) lies 0.89 eV above the valence-band top and 2.03 eV below the conduction-band bottom. (0/−1) lies 1.26 eV above the valence-band top and 1.65 eV below the conduction-band bottom. (−1/−3) lies 2.67 eV above the valence-band top and 0.24 eV below the conduction-band bottom. It takes more than one electron at once, but there the charge −2 lies 0.05 eV higher, so near that a negative U isn't shown.", "Counting from the valence-band top, the study from r²SCAN's energies, in the same gap, has (+1/0) at 0.94 eV; (0/−1) at 1.40 eV; (−1/−2) at 2.67 eV; (−2/−3) at 2.68 eV.", "At a charge of +1, it has 3 S at 2.44 Å and 1 Se at 2.53 Å, where Al had 3 S at 2.26 Å and 1 Se at 2.38 Å. At a charge of 0, with one unpaired electron and 77% of the atoms' spin on one Se and one S, it has 2 S at 2.42 to 2.51 Å and 1 Se at 2.47 Å, where Al had 3 S at 2.26 Å and 1 Se at 2.38 Å (of which 1 S is now 2.99 Å away), and lies 0.6 Å off the site. At a charge of −1, it has 1 Se at 2.47 Å and 2 S at 2.47 to 2.50 Å, where Al had 3 S at 2.26 Å and 1 Se at 2.38 Å (of which 1 S is now 3.29 Å away), and lies 1.0 Å off the site. At a charge of −3, it has 1 S at 2.30 Å and 1 Al at 2.37 Å, where Al had 3 S at 2.26 Å and 1 Se at 2.38 Å (of which 1 Se is now 3.28 Å away and 2 S are now 2.81 to 3.41 Å away), and lies 1.5 Å off the site, and one S atom has moved 1.0 Å away from the defect's site.", "That near the conduction-band bottom, and at so high a charge, (−1/−3) may not lie in the gap at all, given the error of the correction for the cell's size.", "HSE06 often makes so wide a gap too narrow, by a few tenths of an eV or, in the widest, by over 2 eV, so levels may lie further from one edge or both than is given, and one just inside the true gap may be missed."]}, "run_times": {"this_property": ["Our DFT code, r²SCAN single point (8 atoms, 60 k-points): 9 s on 4 vCPUs (AMD EPYC).", "Our DFT code, HSE06 single point with band energies (8 atoms, 60 k-points, bands at 3 k-points): 57 s on 16 vCPUs (AMD EPYC).", "Our DFT code, r²SCAN single point with band energies (8 atoms, 5×5×5 k-mesh, bands at 4 k-points): 13 s on 4 vCPUs (AMD EPYC).", "Our DFT code, r²SCAN DFPT Γ-point phonons, permittivity and Born charges with their ground state (8 atoms, 96 k-points, further k-points of its own for the field's response): 37 s on 16 vCPUs (AMD EPYC).", "pydefect, finite-size charge corrections, 41 runs: 2 to 4 s each on 4 vCPUs (AMD EPYC), summing to 90 s.", "Its runs, timed or not, include those on the perfect crystal, and the semilocal search for the defect's structures."]}}